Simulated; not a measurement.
{"formula": "Cd2SiO4", "space_group": "Fddd", "property": "relaxed structure and ground state", "method": {"name": "revPBE+D3", "program": "dft", "in_general": "The crystal is relaxed with density functional theory in a plane-wave PAW code, using revPBE+D3, with spin. That is revPBE, a GGA functional, with the D3(BJ) correction for dispersion forces. DFT starts from a learned potential's guess (PET-MAD or PET-OMat) where that lies near the starting structure, and from the starting structure too where the guess goes far. A few collinear magnetic orders are tried wherever a moment survives, and the relaxation keeps the starting symmetry unless such an order lowers it. All this is at 0 K, for perfectly ordered crystals, without zero-point energy, spin–orbit coupling or a Hubbard U."}, "values": {"volume_Å3_per_atom": 12.7, "density_g_per_cm3": 5.92, "formation_energy_eV_per_atom": -1.803, "band_gap_eV": 1.66, "least_direct_gap_eV": 1.76, "magnetic_order": "none"}, "structure": {"origin_choice": 2, "cell": {"a": 6.049, "b": 9.842, "c": 11.945}, "sites": [["Cd", "16f", 0.125, 0.4417, 0.125], ["Si", "8a", 0.125, 0.125, 0.125], ["O", "32h", 0.0303, 0.2704, 0.4492]], "relaxed_in": "revPBE+D3", "starting_structure": "a calculated one from the Materials Project", "before_relaxation": {"space_group": "Fddd", "origin_choice": 2, "cell": {"a": 6.018, "b": 9.836, "c": 11.923}, "sites": [["Cd", "16f", 0.125, 0.4408, 0.125], ["Si", "8a", 0.125, 0.125, 0.125], ["O", "32h", 0.0307, 0.2712, 0.4487]]}}, "notes_on_the_results": {"notes": ["Relaxed Cd₂SiO₄: space group Fddd, 14 atoms in the primitive cell, 12.70 Å³ per atom, 5.92 g/cm³", "Neighbours: Cd has 6 O (2 at 2.21, 2 at 2.39 and 2 at 2.46 Å) [distorted CdO₆ trigonal prism]. Si has 4 O at 1.65 Å [SiO₄ tetrahedron, angles 103 to 115°]. O has 1 Si at 1.65 Å and 3 Cd (1 at 2.21, 1 at 2.39 and 1 at 2.46 Å). The shortest Cd–Si distance is 3.12 Å and Cd–Cd 3.30 Å.", "Formation energy: −1.803 eV per atom, from hcp Cd (space group P6_3/mmc), Si (space group Fd-3m) and O₂ molecules.", "Magnetism: no moments survive from a start with parallel spins.", "Band gap (revPBE+D3): 1.66 eV, indirect, from a point near k = (0, 0, 0.67) to Γ. The least direct gap is 1.76 eV, at Γ. Here k is in the reciprocal axes of the conventional cell."]}, "run_times": {"this_calculation": ["revPBE+D3 single point, 2 runs (14 atoms): 7 s (63 k-points, spin-polarised) and 12 s (245 k-points) on 4 vCPUs (Intel Xeon).", "revPBE+D3 relaxation (14 atoms, 63 k-points, 7 steps): 6 s on 4 vCPUs (AMD EPYC).", "revPBE+D3 single point with band energies, 2 runs (14 atoms, 63 k-points): 6 s (bands at 12 k-points) and 11 s (bands at 89 k-points) on 4 vCPUs (Intel Xeon).", "s-dftd3, D3 dispersion energies at several volumes (14 atoms): 2 s on 4 vCPUs (AMD EPYC).", "Together these used 2.9 vCPU-minutes."]}}